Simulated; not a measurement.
{"formula": "Co3AlC", "space_group": "Pm-3m", "property": "magnetocrystalline anisotropy and orbital moments", "method": {"name": "r²SCAN with spin–orbit coupling, by second variation with a local stand-in for r²SCAN's exchange–correlation kernel in the spins' response", "program": "dft", "known_error": "We haven't tested its orbital moments against measurements."}, "notes": ["Orbital moments are means over a site's atoms, within atomic spheres, in second variation, and positive where parallel to the atom's spin.", "The finest k-mesh has 686 points, with 42 empty bands and a smearing of 0.1 eV.", "The remaining notes are on the crystal's structure and ground state.", "r²SCAN puts the magnetic metals Cr, Fe and Co too low in energy beside many of their compounds, so one that has been made can seem unstable, most of all where that element is among its competing phases.", "r²SCAN can give a metal moments that are too large, or that the real one lacks, and can choose the wrong order."], "values": {"anisotropy_constant_MJ_per_m3": null, "spin_magnetisation_T": 0.65, "orbital_moments_μB": {"spins along a": {"Co": 0.014}}}, "structure": {"cell": {"a": 3.718}, "sites": [["Co", "3c", 0, 0.5, 0.5], ["Al", "1a", 0, 0, 0], ["C", "1b", 0.5, 0.5, 0.5]], "relaxed_in": "r²SCAN", "starting_structure": "a calculated one from the Materials Project"}, "ground_state": {"method": "r²SCAN", "program": "dft", "energy_above_hull_meV_per_atom": 112, "magnetic_order": "ferromagnetic"}, "notes_on_the_results": {"notes": ["Spin–orbit coupling is added to the collinear state by second variation. In r²SCAN the spin moments within atomic spheres are Co 0.99, Al −0.05 μB.", "The crystal and its order are cubic, so to second order in the coupling no direction is favoured. The fourth-order constant that is left isn't calculated. In a metal it is usually some hundredths of a MJ/m³, but can be much more where an atom has a large orbital moment."]}, "run_times": {"this_property": ["r²SCAN single point with force-theorem magnetic anisotropy (5 atoms, 686 k-points, spin-polarised): 16 s on 4 vCPUs (AMD EPYC)."]}}